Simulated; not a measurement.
{"formula": "ZnO", "space_group": "P6_3mc", "property": "barrier to an ion's migration", "of": {"ion": "O", "charge": -2, "mechanism": "vacancy", "path": "the easiest"}, "method": {"name": "r²SCAN in a supercell, on paths from nudged elastic bands in the learned potential PET-MAD", "program": "The DFT code, with UPET 0.3.1 and ASE 3.30 for the paths", "known_error": "For doubly charged ions in crystals without moments we have compared only four barriers with measurements, which plain r²SCAN missed by 0.1 to 0.3 eV, three of them too low."}, "notes": ["The barrier is the least energy, above the lowest form of one isolated vacancy, at which the hops that were found join into an endless path. The energy to make the vacancy, its binding to other defects, and zero-point motion are left out.", "The supercell has 72 atoms and repeats every 9.7 Å, with the crystal's lattice held. The vacancy is made by removing O²⁻, against a uniform background charge, so no polaron goes with it.", "The potential's own values come from structures that the learned potential PET-MAD relaxed and DFT didn't. The potential was trained on r²SCAN, and has no notion of charge.", "Within one search, any second potential only recalculates the energies, with no atom moved, and its figures aren't given here.", "The search follows a limited number of forms and hops, and can miss a lower path.", "Fixed settings of the search for hops, unless a run says otherwise: BFGS relaxes the defect's forms to 0.015 eV/Å or for 150 steps, whichever comes first. A band starts with 5 to 9 images between its ends, and has springs of 1 eV/Å² and the improved tangent. FIRE moves it to 0.3 eV/Å or for 25 steps, and then, with its top image climbing and looser limits for the others, to 0.04 eV/Å or for 80 steps. A band that passes a resting place is split there. A top image that hasn't settled is then moved on its own, by BFGS. A hop is given up if its ends relax to other places, if over 0.12 eV/Å is left on its top image, or if an atom jumps over 2.2 Å between images. In a larger cell BFGS relaxes each form and saddle to 0.01 eV/Å or for 110 steps, with a saddle kept from moving along its band. Any band still running 120 minutes into the search is stopped, and so is any relaxation at 180 minutes.", "Fixed settings of DFT's correction of a hop: it takes up to 10 quasi-Newton steps, which start from the potential's force constants and move no atom over 0.2 Å. They end once the next is predicted to change the energy by under 0.02 eV, or 0.06 after the last that is allowed, and that change is added. A saddle whose first forces reach 0.15 eV/Å (rms) is also tested by a step off it.", "The remaining notes are on the crystal's structure and ground state.", "The gap of an oxide of Zn, Cd, In or tetravalent Sn in r²SCAN is often half the real one."], "caution": "Some of these results are doubtful; see the notes after them.", "values": {"barrier_eV": 1.35, "path_crosses_the_crystal": "in the ab plane", "hops_calculated_in_DFT": [{"between": "two O sites", "length_Å": 3.24, "direction": "along a", "saddle_above_the_lowest_form_eV": 1.35}, {"between": "two O sites", "length_Å": 3.21, "saddle_above_the_lowest_form_eV": 1.47}], "neighbours_of_the_moving_ion": {"at_the_limiting_saddle": "1 Zn at 1.87 Å, 4 more Zn at 2.19 to 2.42 Å and 2 O at 2.64 to 2.86 Å", "nearest_other_atom_there": "Zn at 3.08 Å", "nearest_Zn_there_had_they_not_moved": "1.62 Å", "nearest_Zn_when_it_is_on_its_lattice_site": "4 at 1.97 Å"}, "by_the_learned_potential_alone": {"barrier_without_size_correction_eV": null, "energies_along_the_limiting_hop_without_size_correction_eV": [0.0, 0.49, 1.39, 2.16, 2.44, 2.07, 1.34, 0.48, 0.0], "limiting_hop_bows_by_Å": 0.5}}, "structure": {"cell": {"a": 3.236, "c": 5.21}, "sites": [["Zn", "2b", "1/3", "2/3", 0], ["O", "2b", "1/3", "2/3", 0.3798]], "relaxed_in": "r²SCAN", "starting_structure": "a measured one from the Crystallography Open Database"}, "ground_state": {"method": "r²SCAN", "program": "dft", "energy_above_hull_meV_per_atom": 0, "magnetic_order": "none"}, "notes_on_the_results": {"notes": ["The barrier isn't corrected for the strain between the defect and its periodic copies, which is often worth 0.1 eV. The potential's correction, from a cell of 216 atoms (14.2 Å), wasn't applied, since the potential is too far from r²SCAN here. By a sum over point charges, the charge's interaction with its copies makes the barrier too high by about 0.9 eV divided by the static permittivity, which wasn't calculated.", "On the potential's vacancy and saddle, r²SCAN found forces of 0.32 eV/Å (rms). Relaxing them in r²SCAN moved atoms by up to 0.67 Å. That took 4 steps for the vacancy and 6 steps for the saddle.", "Joining hops into one network in all three directions takes 1.47 eV, by a calculation that rests partly on structures which only the potential relaxed.", "The potential's own barrier has no value, since the top of a hop that may decide the barrier changes from 2.44 to 1.60 eV between supercells of 72 and 216 atoms. Taken as they stand, its energies give 2.44 eV in this supercell."]}, "run_times": {"this_property": ["The learned potential PET-MAD, relaxations and nudged elastic bands for a vacancy's hops (71 atoms, at least 3 paths, minima and saddles relaxed again with 215 atoms): 3.2 min on 16 vCPUs (Intel Xeon).", "The learned potential PET-MAD, finite-difference Hessian to precondition DFT's steps, 3 runs (71 atoms): 73 to 82 s each on 4 vCPUs (AMD EPYC), summing to 3.8 min.", "r²SCAN single point, 19 runs (71 atoms, 1 k-point, charged cell): 36 to 80 s each on 4 vCPUs, summing to 16 min.", "Together these used 2.2 vCPU-hours."]}}